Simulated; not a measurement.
{"formula": "CmHPo", "space_group": "P-6m2", "property": "effective masses", "method": {"name": "r²SCAN without spin–orbit coupling or phonons, as the bare bands' conductivity masses, averaged over each edge's carriers at 300 K", "program": "The DFT code and BoltzTraP2 26.3.1", "known_error": "We have no test on magnets or on f bands, whose masses depend strongly on the functional."}, "notes": ["A carrier's mass is the harmonic mean over directions.", "The distance to the next band is the least at one k-point, among the states within 0.1 eV of the edge.", "The moments are held in their order, which a real crystal may have lost at 300 K. Another order, even of nearly the same energy, can halve or double a heavy mass.", "The magnetic cell is 4 times as large as the crystal's primitive cell. That folds the bands, so the next band can be the same one, brought from another wavevector.", "In reality an actinide's 5f bands are much changed by spin–orbit coupling and by correlation, which are left out, so the figures for any edge that is made of them are only a rough guide.", "The remaining notes are on the crystal's structure and ground state.", "Nearly all the compounds of Cm and Po from which the hull is built are copies of like elements' compounds, so a missing competing phase is likelier than usual.", "Without spin–orbit coupling, the gap in r²SCAN of a compound of Pb, Bi or Po can be far wider than the real one, as it is in PbTe and Bi₂Te₃.", "With spin–orbit coupling a gap in r²SCAN is usually too narrow, so it needn't be nearer the real one than the gap without.", "r²SCAN can choose the wrong magnetic order, or give one to a crystal that really has none."], "values": {"electron_mass_mₑ": 0.56, "electron_masses_by_direction_mₑ": {"in the ab plane": 0.45, "along c": 1.1}, "electron_density_of_states_mass_mₑ": 0.61, "effective_density_of_conduction_states_at_300_K_per_cm3": 1.2e+19, "distance_to_the_next_conduction_band_of_its_spin_eV": 0.09, "hole_mass_mₑ": 0.64, "hole_masses_by_direction_mₑ": {"in the ab plane": 0.48, "along c": 2.0}, "hole_density_of_states_mass_mₑ": 1.5, "effective_density_of_valence_states_at_300_K_per_cm3": 4.7e+19, "distance_to_the_next_valence_band_of_its_spin_eV": 0.0}, "structure": {"cell": {"a": 4.138, "c": 4.444}, "sites": [["Cm", "1a", 0, 0, 0], ["H", "1c", "1/3", "2/3", 0], ["Po", "1f", "2/3", "1/3", 0.5]], "relaxed_in": "r²SCAN", "starting_structure": "a guess, made by putting other elements into another crystal's structure, with its cell estimated from like compounds, by learned potentials and a fit to DFT's volumes"}, "ground_state": {"method": "r²SCAN", "program": "dft", "energy_above_hull_meV_per_atom": 0, "magnetic_order": "antiferromagnetic"}, "notes_on_the_results": {"notes": ["Two bands of one spin meet at the valence top, to within 5 meV."]}, "run_times": {"this_property": ["r²SCAN single point with band energies, 6 runs (12 atoms, 360 k-points, spin-polarised): from 2.0 min (bands at 320 k-points) to 7.3 min (bands at 250 k-points) on 16 vCPUs, summing to 25 min.", "BoltzTraP2, band interpolation and Boltzmann transport (12 atoms, 18 bands, 759 irreducible k-points): 28 s on 4 vCPUs (AMD EPYC).", "Together these used 6.7 vCPU-hours."]}}